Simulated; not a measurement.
{"formula": "CrNiGe", "space_group": "P-62m", "property": "magnetic ground state among collinear orders", "method": {"name": "r²SCAN", "program": "dft", "known_error": "On metals of V to Ni other than oxides and halides in our tests, it told rightly whether a magnet has a net moment or is an antiferromagnet in 82 of 96, made strong magnets' net moments 14% too large on average, and gave moments to 13 of 22 that have no magnetic order. Its competing phases and elements may have used any of our builds. Put on one zero, their energies agreed within 0.13 meV per atom in nine of ten, but about one magnetic run in fifty ended in another state."}, "notes": ["The moments are spins alone, and a site's is that within a sphere whose radius is about 0.4 of its atom's shortest bond.", "A label such as Ge2 counts that element's sites, in the structure's order.", "Plain r²SCAN's moments in the antiferromagnetic metals that we tested were about right where the measured ones are large, but 1 to 2 μB too high where those are about 2 μB or less. Plain r²SCAN also gives moments, small or large, to many metals that have no magnetic order.", "r²SCAN's large moments on Cr made several metals' volumes over 5% too large in our tests."], "caution": "Some of these results are doubtful; see the notes after them.", "values": {"magnetic_order": "antiferromagnetic", "kind_of_order_is_decided_in_this_method": true, "net_moment_μB_per_formula_unit": 0.0, "site_moments_μB": {"Cr": [3.21, -3.21, 3.18, -3.18, 3.13, -3.13], "Ni": [0.31, -0.31, 0.07, -0.07, 0.03, -0.03], "Ge2": [0.12, -0.12, 0.04, -0.04]}, "list_of_orders": [{"order": "the ground state's order (spins opposed in 1/3 of the Cr–Cr pairs at 3.16 Å, none at 3.73 Å and 2/3 at 6.10 Å)", "energy_meV_per_magnetic_atom": -22}, {"order": "spins opposed in 2/3 of the Cr–Cr pairs at 3.16 Å, all at 3.73 Å and 2/3 at 6.10 Å", "energy_meV_per_magnetic_atom": -18.7}, {"order": "spins opposed in 2/3 of the Cr–Cr pairs at 3.16 Å, none at 3.73 Å and half at 6.10 Å", "energy_meV_per_magnetic_atom": -13.1}, {"order": "parallel spins", "energy_meV_per_magnetic_atom": 0}]}, "structure": {"cell": {"a": 6.103, "c": 3.724}, "sites": [["Cr", "3f", 0.423, 0, 0], ["Ni", "3g", 0.7554, 0, 0.5], ["Ge", "1a", 0, 0, 0], ["Ge", "2d", "1/3", "2/3", 0.5]], "relaxed_in": "r²SCAN", "starting_structure": "a calculated one from the Open Quantum Materials Database"}, "ground_state": {"method": "r²SCAN", "program": "dft", "energy_above_hull_meV_per_atom": 0}, "notes_on_the_results": {"notes": ["By their coarse meshes of k-points, the list's energies can be several meV off.", "Spins are opposed in 1/3 of the Cr–Cr pairs at 3.16 Å and in none at 3.72 Å.", "This is the lowest state found from nine collinear starts. The list's distances and energies, per Cr, are from rougher runs with fewer k-points, on the structure relaxed from parallel spins. With the two compared states relaxed and with the full k-points, this state lies 34 meV per Cr below parallel spins. The list leaves out further states, from +5.8 up.", "By our own fit to the orders' energies, the couplings compete. So a non-collinear order, which this search leaves out, is likely to be lower.", "In its magnetic order, a distortion strains the crystal by up to 0.7% and shifts atoms by up to 0.06 Å, which is averaged out in the structure that is given."]}}